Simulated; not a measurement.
{"series": "Wet etching by HCl, with 3 further water molecules: Al(OH)₂(H₂O) bound to an element of group V", "what_changes": "the group that leaves", "about": "These values are gathered from the members' own records, and the series may have further members that aren't given here. A pair of members is compared in the methods that have both. The methods disagree on it if two put it in opposite orders, each by more than any stated margin, and it's otherwise too close to tell if one is within that margin. Signs are counted likewise. A percentage is null where the mean size is within the margin. Agreement between methods doesn't show that they're right.", "quantities": [{"quantity": "the free-energy barrier at 25 °C, in kJ/mol, as the largest rise from the separate reactants, their complex or an intermediate", "methods_and_checks": ["Each cluster is a free molecule, whose name gives the bond that breaks after a dash, or as atoms 1 and 2 of its SMILES, and one step's rate isn't a film's etch rate. The functionals' values are def2-TZVPD single points by PySCF 2.15.1, in SMD water unless another continuum is named, on B3LYP-D4's structures, which a learned potential proposed, and with B3LYP-D4's vibrations. Any CCSD(T) is Psi4 1.11's DLPNO, with MP2's correction to the basis limit and ωB97M-V's solvation. The separate reactants are the cluster alone, and the etchant with its waters, each at 1 mol/L but for water, which is pure. Every method's barrier is along the path whose top is the lowest found by ωB97M-V, though it may start from a minimum beside that path, and every method's highest free energy is on that same path, which needn't be the lowest by the other methods. These calculations missed their check against measurements. ωB97M-V's barriers are 13 kJ/mol (17%) off on average for molecules in water, and order 49 of 53 clearly different pairs rightly, but its differences are about as far off as the measured ones are large. Against films' etch rates it's 27 kJ/mol (30%) off for Si, Ge and their compounds, and 44 (54%) too low for metals' oxides. It orders only 24 of 35 clear pairs of films rightly, and wrongly makes nitride faster than silica in dilute HF, and Ge slower than Si in H₂O₂.", "A metal starts with at most four neighbours here, fewer than it has in many solids, and so may react far more easily than its film. Its levels include its uptake of water, which is taken to be fast, so they aren't like for like with a nonmetal's. It can take up only the case's own few waters, which it shares with any second metal, so it may still have too few.", "The etchant's parts start together, and the cost of bringing them together from a dilute bath is left out."], "members": [{"member": "Al(OH)₂(H₂O)–NH₂", "note": "Binding first. Its zero leaves out the coming together of Cl⁻ and H₃O⁺ from a dilute bath, whose free energy is +22 kJ/mol by ωB97M-V at 1 mol/L, from three waters round each. The cluster's form has NH₃(Al) and OH(Al) in place of the named form's NH₂(Al) and OH₂(Al), since none was found that is clearly lower by ωB97M-V.", "ωB97M-V": 43.5, "PBE0-D3(BJ)": 41.0, "r²SCAN-D4": 44.7, "LC-ωPBE-D3(BJ)": 43.0, "CCSD(T)": 44.0, "ωB97M-V in C-PCM": 39.5}, {"member": "Al(OH)₂(H₂O)–PH₂", "note": "Binding first. Its zero leaves out the coming together of Cl⁻ and H₃O⁺ from a dilute bath, whose free energy is +22 kJ/mol by ωB97M-V at 1 mol/L, from three waters round each.", "ωB97M-V": 44.8, "PBE0-D3(BJ)": 36.4, "LC-ωPBE-D3(BJ)": 38.6, "CCSD(T)": 48.0, "ωB97M-V in C-PCM": 43.9}, {"member": "Al(OH)₂(H₂O)–AsH₂", "note": "Direct. Its zero leaves out the coming together of Cl⁻ and H₃O⁺ from a dilute bath, whose free energy is +22 kJ/mol by ωB97M-V at 1 mol/L, from three waters round each.", "ωB97M-V": 50.7, "PBE0-D3(BJ)": 44.5, "r²SCAN-D4": 38.2, "LC-ωPBE-D3(BJ)": 45.3}, {"member": "Al(OH)₂(H₂O)–SbH₂", "note": "Binding first. Its zero leaves out the coming together of Cl⁻ and H₃O⁺ from a dilute bath, whose free energy is +22 kJ/mol by ωB97M-V at 1 mol/L, from three waters round each.", "ωB97M-V": 34.0, "PBE0-D3(BJ)": 43.5, "r²SCAN-D4": 36.9, "LC-ωPBE-D3(BJ)": 37.5, "ωB97M-V in C-PCM": 31.0}]}, {"quantity": "the path's highest free energy above the separate reactants at 25 °C, in kJ/mol", "methods_and_checks": ["Each cluster is a free molecule, whose name gives the bond that breaks after a dash, or as atoms 1 and 2 of its SMILES, and one step's rate isn't a film's etch rate. The functionals' values are def2-TZVPD single points by PySCF 2.15.1, in SMD water unless another continuum is named, on B3LYP-D4's structures, which a learned potential proposed, and with B3LYP-D4's vibrations. Any CCSD(T) is Psi4 1.11's DLPNO, with MP2's correction to the basis limit and ωB97M-V's solvation. The separate reactants are the cluster alone, and the etchant with its waters, each at 1 mol/L but for water, which is pure. Every method's barrier is along the path whose top is the lowest found by ωB97M-V, though it may start from a minimum beside that path, and every method's highest free energy is on that same path, which needn't be the lowest by the other methods. These calculations missed their check against measurements. ωB97M-V's barriers are 13 kJ/mol (17%) off on average for molecules in water, and order 49 of 53 clearly different pairs rightly, but its differences are about as far off as the measured ones are large. Against films' etch rates it's 27 kJ/mol (30%) off for Si, Ge and their compounds, and 44 (54%) too low for metals' oxides. It orders only 24 of 35 clear pairs of films rightly, and wrongly makes nitride faster than silica in dilute HF, and Ge slower than Si in H₂O₂.", "A metal starts with at most four neighbours here, fewer than it has in many solids, and so may react far more easily than its film. Its levels include its uptake of water, which is taken to be fast, so they aren't like for like with a nonmetal's. It can take up only the case's own few waters, which it shares with any second metal, so it may still have too few.", "The etchant's parts start together, and the cost of bringing them together from a dilute bath is left out."], "members": [{"member": "Al(OH)₂(H₂O)–NH₂", "ωB97M-V": 20.2, "PBE0-D3(BJ)": 21.1, "r²SCAN-D4": 21.3, "LC-ωPBE-D3(BJ)": 22.6, "CCSD(T)": 18.2, "ωB97M-V in C-PCM": 7.2}, {"member": "Al(OH)₂(H₂O)–PH₂", "ωB97M-V": 16.3, "PBE0-D3(BJ)": 0.0, "r²SCAN-D4": 0.3, "LC-ωPBE-D3(BJ)": 4.1, "CCSD(T)": 13.0, "ωB97M-V in C-PCM": 1.1}, {"member": "Al(OH)₂(H₂O)–AsH₂", "ωB97M-V": 20.5, "PBE0-D3(BJ)": 8.5, "r²SCAN-D4": 9.3, "LC-ωPBE-D3(BJ)": 10.8}, {"member": "Al(OH)₂(H₂O)–SbH₂", "ωB97M-V": -1.9, "PBE0-D3(BJ)": 11.8, "r²SCAN-D4": 7.9, "LC-ωPBE-D3(BJ)": 5.9, "ωB97M-V in C-PCM": -11.5}]}, {"quantity": "the free energy of the whole reaction with the neutral reagent, between separate molecules with no explicit water at 25 °C, in kJ/mol", "methods_and_checks": ["Each cluster is a free molecule, whose name gives the bond that breaks after a dash, or as atoms 1 and 2 of its SMILES, and one step's rate isn't a film's etch rate. The functionals' values are def2-TZVPD single points by PySCF 2.15.1, in SMD water unless another continuum is named, on B3LYP-D4's structures, which a learned potential proposed, and with B3LYP-D4's vibrations. Any CCSD(T) is Psi4 1.11's DLPNO, with MP2's correction to the basis limit and ωB97M-V's solvation. The separate reactants are the cluster alone, and the etchant with its waters, each at 1 mol/L but for water, which is pure.", "Against eight measured equilibria, ωB97M-V's net reactions are 28 kJ/mol (109%) too favourable for the four in which HF replaces a borate's OH, and 6 (47%) off on average for the rest."], "members": [{"member": "Al(OH)₂(H₂O)–NH₂", "note": "The form of [NH2][Al]([OH])([OH])<-[OH2] that is used has NH₃(Al) and OH(Al) in place of the named form's NH₂(Al) and OH₂(Al), since none was found that is clearly lower by ωB97M-V.", "ωB97M-V": -12.5, "PBE0-D3(BJ)": -12.5, "r²SCAN-D4": -11.4, "LC-ωPBE-D3(BJ)": -8.8, "CCSD(T)": -12.3, "ωB97M-V in C-PCM": -9.4}, {"member": "Al(OH)₂(H₂O)–PH₂", "ωB97M-V": -132.5, "PBE0-D3(BJ)": -122.4, "r²SCAN-D4": -129.9, "LC-ωPBE-D3(BJ)": -125.2, "CCSD(T)": -131.0, "ωB97M-V in C-PCM": -132.0}, {"member": "Al(OH)₂(H₂O)–AsH₂", "ωB97M-V": -123.7, "PBE0-D3(BJ)": -114.8, "r²SCAN-D4": -123.0, "LC-ωPBE-D3(BJ)": -117.4, "CCSD(T)": -122.3, "ωB97M-V in C-PCM": -119.0}, {"member": "Al(OH)₂(H₂O)–SbH₂", "ωB97M-V": -124.6, "PBE0-D3(BJ)": -113.9, "r²SCAN-D4": -124.9, "LC-ωPBE-D3(BJ)": -117.5, "CCSD(T)": -121.7, "ωB97M-V in C-PCM": -119.4}], "agreement": {"margin": 4.0, "all methods": {"on_each_member's_sign": {"agree": 4, "disagree": 0}, "on_each_pair's_order": {"agree": 5, "disagree": 0, "too_close_to_tell": 1}}, "PBE0-D3(BJ) against ωB97M-V": {"on_each_member's_sign": {"agree": 4, "disagree": 0}, "on_each_pair's_order": {"agree": 5, "disagree": 0, "too_close_to_tell": 1}, "mean_difference": 7.42, "mean_absolute_difference_as_percent_of_the_mean_size": 7.6, "mean_absolute_difference_in_changes_between_members_as_percent_of_their_mean_size": 9.2}, "r²SCAN-D4 against ωB97M-V": {"on_each_member's_sign": {"agree": 4, "disagree": 0}, "on_each_pair's_order": {"agree": 5, "disagree": 0, "too_close_to_tell": 1}, "mean_difference": 1.02, "mean_absolute_difference_as_percent_of_the_mean_size": 1.2, "mean_absolute_difference_in_changes_between_members_as_percent_of_their_mean_size": 2.5}, "LC-ωPBE-D3(BJ) against ωB97M-V": {"on_each_member's_sign": {"agree": 4, "disagree": 0}, "on_each_pair's_order": {"agree": 5, "disagree": 0, "too_close_to_tell": 1}, "mean_difference": 6.1, "mean_absolute_difference_as_percent_of_the_mean_size": 6.2, "mean_absolute_difference_in_changes_between_members_as_percent_of_their_mean_size": 3.2}, "CCSD(T) against ωB97M-V": {"on_each_member's_sign": {"agree": 4, "disagree": 0}, "on_each_pair's_order": {"agree": 5, "disagree": 0, "too_close_to_tell": 1}, "mean_difference": 1.5, "mean_absolute_difference_as_percent_of_the_mean_size": 1.5, "mean_absolute_difference_in_changes_between_members_as_percent_of_their_mean_size": 2.3}, "ωB97M-V in C-PCM against ωB97M-V": {"on_each_member's_sign": {"agree": 4, "disagree": 0}, "on_each_pair's_order": {"agree": 5, "disagree": 0, "too_close_to_tell": 1}, "mean_difference": 3.37, "mean_absolute_difference_as_percent_of_the_mean_size": 3.4, "mean_absolute_difference_in_changes_between_members_as_percent_of_their_mean_size": 4.4}}}]}